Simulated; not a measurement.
{"formula": "Ba3Mn2TaO9", "space_group": "C2/m", "property": "magnetic ordering temperature, exchange couplings and magnons", "method": {"name": "r²SCAN+U (U = 1.7 eV on Mn) fit to collinear orders' energies, with a classical Monte Carlo", "program": "The DFT code and UppASD 6.0.2", "known_error": "On oxides and fluorides with a U it was mostly too low, and came within a quarter of the measured ordering temperature for 7 of 9 in our first test but only 1 of 11 in a second, where it gave 0.1 to 2 times the measured one, and it was far too high for a ferromagnetic iodide."}, "notes": ["Those differ slightly, which adds to the error of any difference between the runs, and can by itself fail a check.", "The couplings are from the energies of collinear orders, with the relaxed crystal held. 20 runs were made, in cells of up to 60 atoms. The k-meshes have 12 to 24 points.", "The Curie–Weiss temperature is much rougher than an ordering temperature, and can have the wrong sign where couplings compete.", "A coupling's neighbours are the number of such pairs that an atom of its first site has, on average.", "With the same couplings, quantum spins S would have mean-field and Curie–Weiss temperatures (S + 1)/S times as large as these classical ones.", "With a U the couplings and magnons may still be too strong. Classical spins order too low, which can hide that in the temperature.", "The values leave out spin–orbit coupling.", "The remaining notes are on the crystal's structure and ground state.", "In our tests on oxides, the gap in r²SCAN with a U missed measured ones by 0.5 eV on average, and was about as often too wide as too narrow.", "r²SCAN+U can choose the wrong magnetic order, or give one to a crystal that really has none."], "caution": "Some of these results are doubtful; see the notes after them.", "values": {"neel_temperature_K": 195, "mean_field_temperature_K": 1090, "curie_weiss_temperature_K": 809, "model_keeps_the_order": true, "magnon_bandwidth_meV": 301, "fastest_magnon_speed_km_per_s": 16, "mean_spins_with_what_they_induce_μB": {"Mn": 3.5}, "chief_couplings": [{"pair": "Mn–Mn", "distance_Å": 4.06, "neighbours": 1, "spins": "parallel", "J_meV": 229.5}, {"pair": "Mn–Mn", "distance_Å": 5.72, "neighbours": 4, "spins": "opposed", "J_meV": -9.1}, {"pair": "Mn–Mn", "distance_Å": 6.89, "neighbours": 2, "spins": "parallel", "J_meV": 8.1}]}, "structure": {"cell": {"a": 9.983, "b": 5.57, "c": 6.957, "beta": 92.72}, "sites": [["Ba", "2a", 0, 0, 0], ["Ba", "4i", 0.3324, 0, 0.674], ["Mn", "4i", 0.3347, 0, 0.1586], ["Ta", "2c", 0, 0, 0.5], ["O", "2b", 0, 0.5, 0], ["O", "4e", 0.25, 0.25, 0], ["O", "4i", 0.1589, 0, 0.3418], ["O", "8j", 0.0849, 0.2543, 0.6698]], "relaxed_in": "r²SCAN+U (U = 1.7 eV on Mn)", "starting_structure": "a calculated one from the Alexandria database"}, "ground_state": {"method": "r²SCAN+U", "program": "dft", "energy_above_hull_meV_per_atom": 36, "magnetic_order": "antiferromagnetic"}, "notes_on_the_results": {"notes": ["They are fitted to E = −Σ J e·e over pairs of unit vectors, so a positive J favours parallel spins. There are 7 couplings, out to 6.9 Å, which take in those of longer bonds. Of the couplings, 4 are too small to tell from none, and taken as none. The fit misses the energies by 13 meV per spin, where those energies span 310 meV per spin. So large a misfit could hide weak couplings that matter, so the results are rough.", "All of one atom's couplings add up to: Mn +282 meV. In such a sum each counts as positive where it favours this order. In the model, parallel spins lie 36 meV per spin above this order, with the structure held.", "In the model this order is stable against every small turn, so no spiral, canting or other order lies lower.", "In one direction its order has next to no stiffness, since its layers or chains are hardly coupled or since couplings cancel, and a lone layer or chain of such spins never quite orders. So the Monte Carlo's figure is only an estimate: the temperature at which the order spreads across the finite sample that was simulated, or across one of its layers. Whether and where the real crystal orders would depend on its anisotropy and on quantum fluctuations, which are left out.", "The magnons are from linear spin-wave theory without anisotropy. The long waves' speed in the slowest direction couldn't be settled.", "The remaining notes are on the crystal's structure and ground state.", "The crystal's relaxation began in space group P-3m1 with 15 atoms in the primitive cell, and didn't keep that symmetry.", "Against the structure on which the magnetic orders were first compared, the lowest one's relaxation strains the crystal by up to 3.4% and shifts atoms by up to 0.09 Å."]}, "run_times": {"this_property": ["r²SCAN+U single point, 19 runs (spin-polarised): from 13 s (30 atoms, 24 k-points) to 38 s (60 atoms, 16 k-points) on 16 vCPUs (AMD EPYC), summing to 8.2 min.", "r²SCAN+U single point (30 atoms, 24 k-points, spin-polarised): 48 s on 16 vCPUs (AMD EPYC).", "UppASD, classical Heisenberg Monte Carlo temperature scan with the model's ground state and spin waves (4 spins and 14 couplings per cell, supercells of some thousands of spins): 37 s on 16 vCPUs (AMD EPYC).", "Together these used 2.6 vCPU-hours."]}}